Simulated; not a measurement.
{"film": "amorphous In–Ga–Zn oxide (In:Ga:Zn = 1:1:2)", "defect": "one added H", "method": "Plane-wave PAW DFT in VASP 6.6.1, with the potentials In_d, Ga_d_GW, Zn, O and H, at 450 eV, in a periodic amorphous cell of about 72 metal atoms, made self-consistent at the one k-point (¼, ¼, ¼). Each run begins with a rough one in PBEsol, which in a charged cell gives a BRMIX warning, as it starts from neutral atoms. Every run is a single point at a structure that r²SCAN relaxed in our DFT code, in a cell that a learned potential had quenched. A defect's structure is a minimum from a search about one site. It needn't be the lowest there, nor its charge the stable one. The cell has one defect for about 100 O, and a uniform background cancels any charge. Its O are matched to the perfect film's by the least movement, which also names any vacant site, and a distance from the defect is from the nearest of that site and its H. r²SCAN and LAK are meta-GGAs, and HSE06 is a screened hybrid. A shift is a core electron's binding energy, as XPS sees it, less its element's mean in the perfect cell. An initial-state shift has no hole, and is that of the depth of r²SCAN's 1s level, for the metals too. A shift with the hole comes from the cost in total energy of taking an electron from one atom's O 1s, In 3d, Ga 2p or Zn 2p shell and out of the cell, while the valence electrons relax, without spin, and the atoms and the other core electrons are held. That cost less the 1s level's depth is set against its mean over eight O, or two atoms of that metal, drawn at random from the perfect cell, and the difference is added to the initial-state shift. A defect's cell is aligned with the perfect one on the levels of the half of the atoms that lie furthest from the defect. The atoms described are any hydroxyl's O, the nearest metal to any H on metal and, where electrons are trapped, the nearby metal or pair of metals whose spheres gain most s electrons in r²SCAN. Beside an H, those must also match the metals that hold the electrons in our DFT code. If that leaves no O or no metal, the most changed one is added, which is that within 4 Å whose 1s level the defect moves most, up or down. In, Ga and Zn count as bonded to O within 2.65, 2.35 and 2.5 Å, and to H within 2.45, 2.2 and 2.25, and H to O within 1.3.", "film's_making": "The film is modelled by 8 cubic, periodic and stoichiometric cells of 162 atoms, with no surface and no hydrogen of their own. A learned potential cooled each from a melt, at 30 K/ps from 1,900 to 700 K, at no pressure. Most compositions were cooled more slowly, but those like this one then tend to crystallise. r²SCAN relaxed the cells to zero pressure, though a cube keeps a shear stress of about 1 GPa, and aged them: it put a vacancy (neutral, and +2) or a proton at each O, or a hydride beside each metal atom, relaxed, undid that and relaxed again, and kept any form that was over 0.04 eV lower with no O–O or metal–metal bond. A wider search can still find lower ones. A sputtered or ALD film isn't made so, and its structure may differ.", "known_errors": "An initial-state shift can have the wrong sign beside a defect: in our first 450 or so defects, r²SCAN's hole added 0.4 to 1.0 eV at a hydroxyl, and took 0.3 to 1.0 eV from a metal with trapped electrons, 0.2 ± 0.1 from a hydride's metal and 0.1 ± 0.2 from an O beside a vacancy. Beside a charged defect that was alone, with no free carriers, the shifts would be roughly 0.2 eV higher for each positive charge and lower for each negative one, which can be 100% of them, and that isn't added. The few drawn atoms leave the zero of the shifts with a hole unsure by about 0.04 eV, or 8% of a shift of 0.5 eV. In five defects' cells, a cutoff of 600 eV or four k-points moved r²SCAN's shifts by at most 0.01 eV, or 2% of their mean size. Between gases, such shifts were within about 5% of those of PySCF with all electrons, though each metal had only two or three gases. No larger cell was tried, and no second code has repeated a film.", "lab_check": "Against hydroxyls' measured O 1s shifts in eight crystalline hydroxides and oxyhydroxides, r²SCAN's were 14% (0.16 eV) off on average, mostly too small, which passes our bar of 25%. LAK's and HSE06's were 12% off. In amorphous InGaZnO₄, ZnGa₂O₄ and ZnAl₂O₄, seven separations of O 1s from a metal's line, less the same in that metal's own oxide, were 92% (0.23 eV) off in r²SCAN, which misses that bar, though the sources themselves scatter by 0.1 to 0.3 eV. The shifts of metal–metal bonds in GaSe and InSe had the right sign and were 33% too small, but are too few for a test. No shift at a vacancy or a hydride was checked.", "series": "XPS shifts: added H atoms in amorphous In–Ga–Zn oxide (In:Ga:Zn = 1:1:2)", "cell": {"name": "cell 3, site 122", "atoms_with_no_defect": "In18 Ga18 Zn36 O90", "side_Å": 12.61, "film's_density_g/cm³": 5.67}, "charge": "−1", "hydrogen_is": "a hydroxyl", "atoms_within_4_Å_of_the_defect_or_described_below,_by_their_numbers_in_this_cell,_xyz_in_Å": "H 162: 0.00 0.00 0.00; O 112: -0.14 0.83 -0.49; Ga 31: -1.84 1.24 0.55; O 150: -2.20 -0.70 0.19; Zn 68: -0.46 -0.16 -2.33; Zn 46: 1.53 1.92 0.34; Zn 55: 1.47 -1.37 1.53; O 141: 1.67 0.61 1.84; O 122: -1.32 0.71 2.30; O 79: -0.54 -2.04 -1.94; O 156: 0.41 -2.77 0.85; In 17: -1.55 -2.68 -0.20; O 157: 3.04 1.15 -0.68; Zn 62: 0.38 0.71 3.27; O 138: 1.38 -0.39 -3.12; Zn 67: 2.18 1.24 -2.45; O 155: -1.70 3.10 0.78; O 74: 0.62 2.50 -2.67; In 15: -2.69 -0.99 2.43; O 86: 3.01 -2.28 -1.07; Zn 47: 3.86 -0.66 -0.38; O 97: 3.44 -1.20 1.51; O 80: -2.28 2.62 -1.96", "about_this_form": ["In r²SCAN this form's highest filled level lies over the conduction edge or within 0.3 eV of it, so in a larger cell the band may take its electrons.", "Its H is bonded as at charge +1, and metals nearby trap the two further electrons. Except in Ga-rich films with no In, such forms nearly always lie over their site's form at +1 in HSE06, even with the Fermi level at the conduction edge."], "atoms": [{"line": "O 1s of atom 112", "is": "a hydroxyl's O", "neighbours_(and_how_many_O_each_metal_has)": "Ga at 2.04 Å (5 O), Zn at 2.12 Å (4 O), Zn at 2.16 Å (4 O); H at 0.969 Å", "from_the_defect_Å": 0.97, "in_the_perfect_film": "Ga at 1.84 Å (5 O), Zn at 1.91 Å (4 O), Zn at 1.97 Å (4 O)", "moved_from_there_Å": 0.12, "initial-state_shift_in_r²SCAN_eV": 1.25, "of_which_the_change_from_the_perfect_film_eV": 1.92, "shift_with_the_hole_eV": {"r²SCAN": 1.87, "LAK": 2.0, "HSE06": 1.92}}, {"line": "In 3d of atom 15", "is": "a metal with a share of the trapped electrons", "neighbours": "O at 2.18, 2.19, 2.31 and 2.32 Å; nearest metal In at 2.89 Å", "from_the_defect_Å": 3.76, "in_the_perfect_film": "O at 2.08, 2.11, 2.12, 2.12 and 2.16 Å; nearest metal Ga at 2.94 Å", "moved_from_there_Å": 0.29, "s_electrons_gained_in_r²SCAN": 0.19, "initial-state_shift_in_r²SCAN_eV": 0.04, "of_which_the_change_from_the_perfect_film_eV": 0.12, "shift_with_the_hole_eV": {"r²SCAN": -0.63, "LAK": -0.65, "HSE06": -0.74}}], "other_atoms_within_4_Å": {"columns": "the atom (and its neighbours), its distance from the defect in Å, its initial-state shift in r²SCAN, and the change in that from the perfect film, in eV", "rows": ["Ga 31 (5 O) 2.29 -0.10 0.27", "O 150 (In2GaZn) 2.32 -0.40 -0.07", "Zn 68 (4 O) 2.38 0.21 0.36", "Zn 46 (4 O) 2.48 0.02 0.55", "Zn 55 (4 O) 2.53 0.93 0.37", "O 141 (GaZn3) 2.56 0.20 0.28", "O 122 (InGaZn2) 2.74 -0.42 -0.04", "O 79 (In2GaZn) 2.87 0.02 -0.06", "O 156 (In2Zn) 2.93 -0.07 -0.12", "In 17 (5 O) 3.10 0.19 0.07", "O 157 (Zn4) 3.32 -0.07 0.12", "Zn 62 (4 O) 3.37 0.19 0.00", "O 138 (InZn3) 3.43 -0.10 0.17", "Zn 67 (4 O) 3.51 -0.50 0.10", "O 155 (InGaZn, was InGaZn2) 3.62 -0.61 -0.04", "O 74 (GaZn2) 3.71 -0.49 0.17", "O 86 (In2Zn, was In2GaZn) 3.92 -0.33 -0.30", "Zn 47 (4 O) 3.93 -0.09 -0.01", "O 97 (GaZn3) 3.95 -0.04 0.14", "O 80 (Ga2Zn) 3.99 -0.12 0.12"]}, "initial-state_shifts_in_r²SCAN_of_the_cell's_89_O_other_than_a_hydroxyl's": {"mean_change_from_the_perfect_film_of_the_12_within_4_Å_eV": 0.03, "greatest_eV": {"here": 0.69, "at_the_same_sites_in_the_perfect_film": 0.84}, "number_over_+0.8_eV": {"here": 0, "at_the_same_sites_in_the_perfect_film": 1}}, "rough_addition_to_the_shifts_beside_the_defect_if_it_were_alone,_with_no_background_or_free_carriers,_as_a_point_charge_in_the_film's_calculated_static_permittivity_eV": -0.23, "mean_seconds_for_one_hole_on_16_vCPUs,_with_the_last_two_starting_from_r²SCAN's_orbitals": {"the start in PBEsol": 250, "r²SCAN": 450, "LAK": 564, "HSE06": 2660}, "run_times": ["r²SCAN ground state, with core levels and field gradients, in VASP, 2 runs (162 to 163 atoms): 491 to 514 s each on 16 vCPUs (Intel Xeon).", "single points with a core hole in r²SCAN, then LAK, then HSE06, in VASP, 2 runs (163 atoms): 3,839 to 4,016 s each on 16 vCPUs (AMD EPYC).", "LAK ground state, with core levels and field gradients, in VASP (163 atoms): 919 s on 16 vCPUs (AMD EPYC).", "HSE06 ground state, with core levels and field gradients, in VASP (163 atoms): 2,986 s on 16 vCPUs (Intel Xeon)."]}